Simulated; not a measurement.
{"formula": "HfNb2Sb", "space_group": "Cmcm", "property": "electric field gradients and quadrupole couplings", "method": {"name": "r²SCAN", "program": "dft", "known_error": "In our tests on 74 crystals, 83 quadrupole couplings of various elements lay typically 10% from the measured ones, and within 25% four times in five, though small ones can be far off."}, "notes": ["The gradients are for atoms at rest. Vzz is the tensor's principal value of largest size. A coupling is the size of eQVzz/h, for the isotope's tabulated quadrupole moment Q (Stone, IAEA, INDC(NDS)-0833, 2021). A site's number counts its element's sites in the structure's order.", "Spin–orbit coupling is left out, which can move the gradients at and beside Hf and Sb. In our tests it moved some heavy elements' by next to nothing, and Bi's in Bi₂Se₃ by over half."], "caution": "Some of these results are doubtful; see the notes after them.", "structure": {"cell": {"a": 4.387, "b": 20.223, "c": 3.616}, "sites": [["Hf", "4c", 0, 0.1937, 0.25], ["Nb", "4c", 0, 0.556, 0.25], ["Nb", "4c", 0, 0.9396, 0.25], ["Sb", "4c", 0, 0.3372, 0.25]], "relaxed_in": "r²SCAN", "starting_structure": "a calculated one from the Alexandria database"}, "values": {"sites": {"Hf": {"Vzz_1e21_V_per_m2": -15.2, "asymmetry": 0.51, "isotope": "177Hf", "quadrupole_coupling_size_MHz": 1240, "highest_NQR_line_MHz": 258}, "Nb1": {"Vzz_1e21_V_per_m2": -3.9, "asymmetry": 0.09, "isotope": "93Nb", "quadrupole_coupling_size_MHz": 30.2, "highest_NQR_line_MHz": 5.03}, "Nb2": {"Vzz_1e21_V_per_m2": -4.68, "asymmetry": 0.59, "isotope": "93Nb", "quadrupole_coupling_size_MHz": 36.2, "highest_NQR_line_MHz": 5.87}, "Sb": {"Vzz_1e21_V_per_m2": -2.16, "asymmetry": 0.89, "Vzz_axis": "along b (towards a neighbouring Hf)", "isotope": "121Sb", "quadrupole_coupling_size_MHz": 28.4, "highest_NQR_line_MHz": 7.66}}}, "ground_state": {"method": "r²SCAN", "program": "dft", "energy_above_hull_meV_per_atom": 49, "magnetic_order": "none"}, "notes_on_the_results": {"notes": ["By Löwdin's projections, Sb's p orbital along the axis of Vzz holds 1.23 electrons, and the two across it 1.20 each on average. These counts move charge from anions to cations, so they compare only between sites with like neighbours, and to about 0.03 electron. In our tests an imbalance of under 0.2 electron followed the gradient poorly.", "At Hf, Nb1 and Nb2, a coarser mesh of k-points may change the gradient by up to a quarter, or by 0.04 × 10²¹ V/m² where it is small.", "Where the asymmetry is near 1, Vzz's sign and axis say little."]}, "run_times": {"this_property": ["r²SCAN single point with electric field gradients, 2 runs (8 atoms): 16 s (1,152 k-points) and 34 s (2,448 k-points) on 16 vCPUs (AMD EPYC).", "r²SCAN single point (8 atoms, 576 k-points): 43 s on 4 vCPUs (AMD EPYC).", "Together these used 16 vCPU-minutes."]}}